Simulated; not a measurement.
{"formula": "Sr2GaSn3", "space_group": "Pmm2", "property": "optical response and colour of a metal", "method": {"name": "r²SCAN", "program": "dft", "known_error": "In our tests on 21 metals, its reflectance near 633 nm missed the measured one by 4 percentage points in the median, but by 19 to 28 in copper, TiN and AuAl₂, and in an earlier test by 38 in VN."}, "notes": ["The spectrum is that of independent particles, without local fields or spin–orbit coupling. The free electrons' damping isn't calculated, but taken as 0.1 eV. The transitions between bands are smeared by 0.1 eV, and their lifetimes, which would smooth peaks and dips, are left out.", "A reflectance is a flat surface's at normal incidence, and the colour is that of its mirror reflection in daylight. They and ε are means over polarisations. The film is free-standing and has that mean ε, and the sunlight is AM1.5G. The sphere is far smaller than the wavelength, and a value for a range is a mean over photon energy. The dip is the lowest clear local minimum from 390 to 750 nm, and its place is only rough.", "The lowest plasmon is taken as the first energy at which ε₁ rises through zero with an ε₂ under 2, or under 5 if that zero is sharp. The strongest peak of energy loss can lie far higher. Over 8 eV ε₁ often grazes zero, so the plasmon can be many eV wide, and another zero could have counted. Its energy hasn't been tested against measurement."], "structure": {"cell": {"a": 4.493, "b": 4.718, "c": 8.879}, "sites": [["Sr", "1a", 0, 0, 0], ["Sr", "1c", 0.5, 0, 0.4913], ["Ga", "1b", 0, 0.5, 0.334], ["Sn", "1b", 0, 0.5, 0.6368], ["Sn", "1d", 0.5, 0.5, 0.1775], ["Sn", "1d", 0.5, 0.5, 0.8347]], "relaxed_in": "r²SCAN", "starting_structure": "a calculated one from the Alexandria database"}, "values": {"unscreened_plasma_energy_of_free_electrons_eV": 4.57, "least_unscreened_plasma_energy_over_polarisations_eV": 3.39, "polarisation_of_plasmon_and_onset": "along c", "lowest_plasmon_eV": 11.35, "interband_onset_eV": null, "reflectance_percent": {"450 nm": 45, "550 nm": 52, "633 nm": 45, "650 nm": 44}, "permittivity_at_633_nm": {"ε1": 1.4, "ε2": 16}, "dip_in_reflectance": {"wavelength_nm": 720, "reflectance_percent": 41}, "interband_ε2": {"0.5 eV": 44, "0.75 eV": 29, "1 eV": 16, "1.25 eV": 13, "1.5 eV": 13, "2 eV": 16, "3 eV": 11, "5 eV": 6.0}, "colour_CIELAB": {"L*": 76, "a*": -5, "b*": 5, "C*": 7}, "sunlight_absorbed_by_an_opaque_piece_percent": 47, "daylight_through_a_10_nm_film_percent": 30, "width_of_hyperbolic_range_eV": 0.0, "absorption_of_a_small_sphere_in_water_um2_per_um3": {"400 to 700 nm": 14, "700 to 1350 nm": 10}, "mean_interband_ε2_from_800_to_2500_nm": 21}, "ground_state": {"method": "r²SCAN", "program": "dft", "energy_above_hull_meV_per_atom": 111, "magnetic_order": "none"}, "notes_on_the_results": {"notes": ["The free electrons' plasma energy is 4.57 eV (3.9 along a, 3.4 along b and 6.0 along c). The plasmon is given for light polarised along c, where the crystal conducts best. With the transitions between bands, the lowest plasmon lies at 11.35 eV, where that polarisation's ε₁ rises through zero and ε₂, with the free electrons' part, is 0.25.", "Up to 8 eV, the mean ε₂ of the transitions between bands has a local peak of 16 at 2.1 eV. For light polarised along c, the ε₂ of the transitions between bands is already over 1 at 0.3 eV, the lowest energy that is looked at, so no onset is given. A clear window, in which it stays under 1 just above the plasmon, is looked for only where the plasmon lies under 5 eV.", "At 633 nm, by axis, ε is 13 + 21i along a, 4.7 + 2.8i along b and −13 + 24i along c. Depending on the polarisation, it reflects 49% along a, 18% along b and 68% along c, a contrast of 50 points.", "Between 0.5 and 5 eV, a small sphere of it in water absorbs with its most prominent peak at 1.34 eV, where its cross-section for each volume is 14 μm² per μm³ and ε is −2.4 + 4.1i for the polarisation that absorbs most. By 5 eV that cross-section has risen further, to 94. The sphere's plasmon needs ε₁ near −3.5 and a small ε₂.", "From 1.11 eV to 5.02 eV, ε₁ is negative for one polarisation and positive for another, and that is the widest of several such stretches. But to count as hyperbolic it has to be larger in size than ε₂ in both, and no such range is 0.05 eV wide. Within that stretch it comes nearest at 2.60 eV, where ε is 1.7 + 17i along a, 4.3 + 4.6i along b and −9.1 + 9.8i along c."]}, "run_times": {"this_property": ["r²SCAN single point with independent-particle optics (6 atoms, 320 k-points, 160-point k-mesh for the optics, 101 bands, k·p interpolation between the k-points): 2.3 min on 4 vCPUs (Intel Xeon)."]}}